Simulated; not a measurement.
{"formula": "K2UO2Se2", "space_group": "C2/m", "property": "relaxed structure and formation energy", "method": {"name": "r²SCAN", "program": "dft", "known_error": "On compounds of Pa to Cm in our tests, with or without rVV10, it missed over 50 measured formation enthalpies by 0.07 to 0.08 eV per atom and 147 volumes by 2.2% on average. Its competing phases and elements may have used any of our builds. Put on one zero, their energies agreed within 0.13 meV per atom in nine of ten, but about one magnetic run in fifty ended in another state."}, "notes": ["A learned potential took the relaxation's first steps, and DFT finished it. No distortion of lower symmetry was looked for, except any that an order of spins or orbitals brings, so the crystal may be unstable against one.", "The values with spin–orbit coupling rest on a further run, with no atom moved. All the others leave it out. With Pa to Cm we haven't tested the coupling's effect on the formation energy against measurement, and it can differ much between functionals and between programs.", "The hull is built from a list of measured and predicted phases of these elements, in the same method. Most of those were relaxed by a learned potential and then loosely by DFT, which in a few left the potential's cell as it was.", "In our tests the cohesive energies of Th to Cm missed by up to 1 eV per atom.", "Our list of phases has no other structure of this formula, so none was compared.", "Uranium has no stable isotope, so this crystal is radioactive.", "The gap in r²SCAN is typically 20 to 30% too narrow, by our tests.", "With spin–orbit coupling a gap in r²SCAN is usually too narrow, so it needn't be nearer the real one than the gap without."], "structure": {"cell": {"a": 12.731, "b": 4.216, "c": 7.569, "beta": 120.9}, "sites": [["K", "4i", 0.1837, 0, 0.7121], ["U", "2a", 0, 0, 0], ["O", "4i", 0.1603, 0, 0.0703], ["Se", "4i", 0.4531, 0, 0.7154]], "relaxed_in": "r²SCAN", "before_relaxation": {"source": "a guess, made by putting other elements into another crystal's structure, and relaxing or resizing it with learned potentials", "space_group": "C2/m", "cell": {"a": 12.815, "b": 4.178, "c": 7.566, "beta": 120.59}, "sites": [["K", "4i", 0.1826, 0, 0.7115], ["U", "2a", 0, 0, 0], ["O", "4i", 0.1588, 0, 0.0626], ["Se", "4i", 0.4471, 0, 0.7115]]}}, "values": {"formation_energy_eV_per_atom": -2.252, "energy_above_hull_meV_per_atom": 0, "cohesive_energy_eV_per_atom": 4.81, "band_gap_eV": 1.37, "gap_is_direct": false, "least_direct_gap_eV": 1.38, "density_g_per_cm3": 4.82, "volume_Å3_per_atom": 24.9, "magnetic_order": "none", "formation_energy_with_spin_orbit_eV_per_atom": -2.273, "band_gap_with_spin_orbit_eV": 1.06, "least_direct_gap_with_spin_orbit_eV": 1.09, "dimensions_of_bonding": 3, "is_polar": false, "nearest_neighbours_Å": {"U–O": 1.83, "K–O": 2.78, "U–Se": 2.85}, "neighbours": {"K": "3 O (2 at 2.78 and 1 at 2.88 Å) and 5 Se (1 at 3.42, 2 at 3.49 and 2 at 3.62 Å)", "U": "2 O at 1.83 Å (180° apart) and 4 Se at 2.85 Å [UO₂Se₄ octahedron, uneven bonds, angles 85 to 95°]", "O": "1 U at 1.83 Å and 3 K (2 at 2.78 and 1 at 2.88 Å)", "Se": "2 U at 2.85 Å (95° apart) and 5 K (1 at 3.42, 2 at 3.49 and 2 at 3.62 Å)"}, "shortest_distances_of_other_pairs_Å": {"K–U": 3.93}, "lowest_mixture_of_other_formulas": [{"formula": "KUO3", "space_group": "Pm-3m", "share_of_atoms": 0.408, "formation_energy_eV_per_atom": -3.201, "structure_is_from": "the Materials Project"}, {"formula": "K3USe4", "space_group": "P2/c", "share_of_atoms": 0.327, "formation_energy_eV_per_atom": -1.532, "structure_is_from": "Alexandria"}, {"formula": "K2Se3", "space_group": "Cmc2_1", "share_of_atoms": 0.204, "formation_energy_eV_per_atom": -0.954, "structure_is_from": "the Materials Project"}, {"formula": "UO2", "space_group": "Cmce", "share_of_atoms": 0.061, "formation_energy_eV_per_atom": -3.691, "structure_is_from": "our own calculations"}], "energy_above_that_mixture_meV_per_atom": -24}, "notes_on_the_results": {"notes": ["Through its 2 O and 4 Se, U shares edges with 2 U. That count leaves out K.", "The formation energy is relative to bcc K, α-U, O₂ molecules and trigonal Se.", "The relaxed crystal is itself among the listed phases, one built by analogy with a form of Na₂UO₂Se₂.", "No moments survive from a start with parallel spins.", "The band gap is indirect, from the zone-boundary point k = (0, 0, 0.5) to the zone-boundary point k = (0.5, 0.5, −0.5). The least direct gap lies at the zone-boundary point k = (0, 0, 0.5). Here k is in the reciprocal axes of the conventional cell."]}, "run_times": {"relaxation_and_ground_state": ["The learned potential PET-OMat, first guess at the structure, which DFT may not use (7 atoms): 9 s on 4 vCPUs (AMD EPYC).", "r²SCAN single point, 3 runs (7 atoms): from 11 s (45 k-points) to 27 s (225 k-points) on 4 vCPUs (Intel Xeon), summing to 57 s.", "r²SCAN relaxation (7 atoms, 54 k-points, 6 steps): 57 s on 4 vCPUs (Intel Xeon).", "r²SCAN single point with band energies, 3 runs (7 atoms, 60 k-points): from 14 s (bands at 15 k-points) to 29 s (bands at 118 k-points) on 4 vCPUs (Intel Xeon), summing to 65 s.", "r²SCAN+SOC single point with band energies, 2 runs (7 atoms, 45 k-points): 6 s (bands at 13 k-points) and 8 s (with a search for the band edges over many further k-points) on 16 vCPUs (AMD EPYC).", "Together these used 16 vCPU-minutes."]}}